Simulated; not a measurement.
{"formula": "CsReF6", "space_group": "R-3", "property": "electronic permittivity and Born charges", "method": {"name": "HSE06 perturbation theory, with the ions held, on the structure from r²SCAN, in its magnetic order and averaged over that order's domains", "program": "dft", "known_error": "In our tests of HSE06 on 15 magnetic insulators, beside four in which it gave no value or didn't finish, the electronic permittivity was typically 6% from the measured one, and no crystal's mean error was much over 10%, except in two compounds of Eu, whose values were 20 and 51% too high, but no tested crystal had a moment on a 4d or 5d metal."}, "notes": ["The indices and the reflectance, at normal incidence, hold well below the gap and above the vibrations, and the polarisability is by Clausius and Mossotti's relation. A single permittivity is a mean over directions, and the single index and the reflectance follow from the mean electronic permittivity. The principal indices are listed lowest first, and the birefringence is their spread.", "Tensors have x along a and y in the plane of a and b, and a Born tensor is that of the atom at its site's listed position, with a row for each direction of the field.", "The structure's stability wasn't tested in HSE06.", "The values leave out spin–orbit coupling.", "The remaining notes are on the crystal's structure and ground state.", "The magnetic orders were compared without spin–orbit coupling, which is strong on Re, and can change which is lowest.", "r²SCAN can choose the wrong magnetic order, or give one to a crystal that really has none."], "caution": "Some of these results are doubtful; see the notes after them.", "structure": {"cell": {"a": 7.857, "c": 8.057}, "sites": [["Cs", "3a", 0, 0, 0], ["Re", "3b", 0, 0, 0.5], ["F", "18f", 0.0501, 0.2146, 0.639]], "relaxed_in": "r²SCAN", "starting_structure": "a measured one from the Crystallography Open Database"}, "values": {"electronic_permittivity": 2.2, "refractive_index": 1.48, "principal_refractive_indices": [1.474, 1.474, 1.497], "birefringence": 0.023, "reflectance_below_the_gap": 0.038, "electronic_polarisability_Å3_per_formula_unit": 9.77, "electronic_permittivity_tensor": [[2.17, 0, 0], [0, 2.17, 0], [0, 0, 2.24]], "born_charges_e": [{"site": "Cs", "mean": 1.38, "tensor": [[1.39, -0.05, 0], [0.05, 1.39, 0], [0, 0, 1.37]]}, {"site": "Re", "mean": 4.67, "tensor": [[4.53, 0.11, 0], [-0.11, 4.53, 0], [0, 0, 4.95]]}, {"site": "F", "mean": -1.01, "tensor": [[-0.56, 0.23, 0.18], [0.25, -1.41, -0.61], [0.18, -0.62, -1.05]]}]}, "ground_state": {"method": "r²SCAN", "program": "dft", "energy_above_hull_meV_per_atom": 0, "magnetic_order": "ferromagnetic", "kind_of_order_is_decided_in_this_method": false}, "notes_on_the_results": {"notes": ["Where the gap without exact exchange is narrow or closed, as it is here, HSE06's electronic permittivity can be far off.", "The remaining notes are on the crystal's structure and ground state.", "The magnetic order is undecided, since the lowest states are too close to rank with confidence.", "A distortion to a lower symmetry strains the crystal by up to 2.9% and shifts atoms by up to 0.09 Å, which is averaged out in the structure that is given.", "Without a U, the gap in r²SCAN of a compound with moments on an open d shell can be several times too narrow."]}, "run_times": {"this_property": ["HSE06 single point (8 atoms, 60 k-points, spin-polarised): 36 s on 16 vCPUs (AMD EPYC).", "HSE06 DFPT permittivity and Born charges with their ground state (8 atoms, 60 k-points, further k-points of its own for the field's response, spin-polarised): 3.1 min on 32 vCPUs (AMD EPYC).", "Together these used 1.8 vCPU-hours."]}}